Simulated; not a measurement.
{"formula": "La2MoO6", "space_group": "I-42m", "property": "band gap", "method": {"name": "HSE06, without phonons or spin–orbit coupling, but for the values that name the coupling", "program": "dft", "known_error": "In our tests on 35 oxides of early transition metals to which it gave over 4 eV, HSE06's gap was always wider than the measured one, mostly an edge of absorption, by 1.0 eV on average."}, "notes": ["HSE06's band edges were sought on its k-mesh, at points where the ground state's bands lie at or near their edges, and where its own levels pointed to a narrower gap. So a place that symmetry doesn't fix is usually taken from those bands, and is only rough.", "Coordinates of k are in the reciprocal axes of the conventional cell.", "The remaining notes are on the crystal's structure and ground state.", "A real form can lie above another if it is made at high pressure or temperature. DFT can also misrank two forms, as r²SCAN puts rutile above anatase, and hcp Co above bcc."], "caution": "The crystal's structure or ground state is in some doubt; see the notes after the results.", "structure": {"cell": {"a": 4.288, "c": 16.214}, "sites": [["La", "4e", 0, 0, 0.3202], ["Mo", "2a", 0, 0, 0], ["O", "4d", 0, 0.5, 0.25], ["O", "8i", 0.231, 0.231, 0.0662]], "relaxed_in": "r²SCAN", "starting_structure": "a calculated one from the Materials Project"}, "values": {"band_gap_eV": 5.01, "gap_type": "indirect", "valence_top_at": "near k = (0.27, 0.27, 0)", "conduction_bottom_at": "near k = (0.48, 0, 0.72)", "least_direct_gap_eV": 5.15, "least_direct_gap_at": "zone-boundary point k = (0, 0, 1)", "band_gap_with_spin_orbit_eV": 5.01}, "measured": ["Measured: band gap 3.65 eV (powder, absorption edge from reflection spectrum)."], "ground_state": {"method": "r²SCAN", "program": "dft", "energy_above_hull_meV_per_atom": 84, "band_gap_eV": 3.97, "magnetic_order": "none"}, "notes_on_the_results": {"notes": ["Spin–orbit coupling doesn't change the gap in r²SCAN on this structure, and so is taken not to change HSE06's.", "The remaining notes are on the crystal's structure and ground state.", "The crystal lies 84 meV per atom above another structure of this formula, one from the Materials Project in space group I4_1/acd."]}, "run_times": {"this_property": ["HSE06 single point with band energies (9 atoms, 75 k-points, bands at 5 k-points): 64 s on 16 vCPUs (Intel Xeon).", "r²SCAN+SOC single point with band energies (9 atoms, 64 k-points, with a search for the band edges): 57 s on 16 vCPUs (AMD EPYC).", "Together these used 32 vCPU-minutes.", "Of these, the runs added for a study of the band edges with spin–orbit coupling used 15 vCPU-minutes."]}}